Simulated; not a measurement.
{"fragment": "CF2C(O)CHC(CF)O", "formula": "C5HO2F3", "face": "Cu(111)", "about": "Part of a network of reactions for the thermal atomic layer deposition of Cu on itself. The slab was cut from the crystal at rev-vdW-DF2's lattice (a = 3.608 Å), and is 6.2 Å thick, with its lowest 50% of atoms held. In rev-vdW-DF2's tests of this slab with Cl, CO and an adatom, a finer k-mesh than the energies' moved an energy of adsorption by up to 0.02 eV (1.4%), a wider cell (where the site was the same) by 0.03 eV (2.2%), and more held layers by 0.04 eV (3.0%), where the percentages are of those energies' mean size.", "method": "Plane-wave PAW DFT. rev-vdW-DF2 made the structures and vibrations, from starts that learned potentials proposed, and r²SCAN+rVV10, optB88-vdW and RPBE are single points on those structures. optB88-vdW is close kin to rev-vdW-DF2, so their agreement shows little, and RPBE has no dispersion, so it binds large fragments too weakly. A star marks what is adsorbed. Each fragment is alone in its cell on a clean face, where a film that grows is crowded and rough. Energies are electronic, with no zero-point energy unless they say so. The slab is Cu100, with its lowest 50 atoms held, in a cell of 1.41 nm² by 22.5 Å, with a dipole correction. Its k-mesh is 2×2 shifted for structures and 3×3 shifted for energies, which are extrapolated from a Gaussian smearing of 0.2 eV. Each energy had a search for lower electronic states. rev-vdW-DF2's also tested for a magnet, and the other methods have spin only where it found one. Free molecules and solids were relaxed in rev-vdW-DF2 too, in cells and meshes of their own, and each method has one cutoff for them and the slab. Atoms count as bonded within 1.22 times the sum of their covalent radii plus 0.1 Å, and hollows of different stacking aren't told apart. Wavenumbers are with the slab held still, so by the reduced mass the stretch of a bond to one of its atoms is too low, by up to about half where that atom is much the lighter.", "search": "The learned potential PET-MAD relaxed 112 starts, which were made by docking it at random sites. It then tried 96 changes to the lowest. Another learned potential relaxed 144 more starts. DFT relaxed 4 of the proposed structures.", "known_errors": ["Against 9 binding energies of H, O and small molecules on Ru, Rh and Ir, derived from measurements, the mean absolute error was 0.33 eV (29% of the mean size) in rev-vdW-DF2, 0.49 (43%) in r²SCAN+rVV10, 0.33 (29%) in optB88-vdW and 0.29 (25%) in RPBE. In rev-vdW-DF2, all of them were too strong. RPBE's error is mostly that of NH₃ and two alkanes, which it binds too weakly or not at all. In rev-vdW-DF2, 7 differences between them of over 0.2 eV (0.61 on average) were 25% off, and 100% had the right sign. So rev-vdW-DF2 missed our pass mark (0.2 eV and 25%, with differences under 50% off and 85% right in sign). Trends between faces are barely tested. No measured case had a halogen, a precursor or a large ligand, or was on Mo or a compound.", "A random 75 early fragments were searched again, about three times as hard and from another seed. In rev-vdW-DF2 that found a state over 0.1 eV lower (3% of a mean formation energy) in 6 of them, by at most 0.8 eV. The larger ones among them had had about 50 to 65 starts on PET-MAD, where later ones have 112."], "first_starts_that_became_something_else_on_PET-MAD": {"cyclo[C(O)CF2CFC(O)CH]*": 3, "cyclo[C(CF)CHC(O)CF2O]*": 1, "CFC(O)CHC(CF)O* + F*": 1, "cyclo[C(CF2)CHC(O)CFO]*": 1}, "formation_energy_eV": {"reaction": "2 H2O(g) + 5 CH4(g) + 3 HF(g) → CF2C(O)CHC(CF)O* + 13 H2(g)", "rev-vdW-DF2": 10.67, "r²SCAN+rVV10": 11.15, "optB88-vdW": 10.41, "RPBE": 13.32, "range": "2.91 eV, 26% of their mean size (0.74 eV without RPBE)", "signs": "agree"}, "in_rev-vdW-DF2": {"bonded": "C to 2 Cu; C to 1 Cu (×2); O to 1 Cu", "bonds_to_the_slab_Å": {"C3–Cu(s)": [1.99, 2.0], "C5–Cu(s)": [2.08], "O8–Cu(s)": [1.99], "C9–Cu(s)": [2.03]}, "own_bonds_Å": {"O1–C2": 1.23, "C2–C3": 1.47, "C3–F4": 1.41, "C2–C5": 1.51, "C5–C7": 1.44, "C7–O8": 1.28, "C7–C9": 1.51, "C9–F10": 1.37, "C9–F11": 1.36}, "bader_charge_e": -1.3, "bader_charges_e": {"O1": -1.03, "C2": 0.97, "C3": 0.11, "F4": -0.62, "C5": -0.17, "C7": 0.77, "O8": -1.1, "C9": 0.97, "F10": -0.64, "F11": -0.63}, "work_function_eV": {"clean": 5.04, "with_it": 5.91}, "d_band_centre_of_the_bonded_atoms_when_clean_eV": -2.45, "largest_move_of_a_slab_atom_Å": 0.13, "wavenumbers_cm-1": "41 49 66 128 131 163 169 186 228 240 272 305 323 365 453 483 508 555 598 670 686 819 870 885 910 1009 1036 1116 1143 1299 1379 1591 3039", "poses_and_their_eV_above_it_on_the_structures_mesh": [["C to 2 Cu; C to 1 Cu (×2); O to 1 Cu", 0.0], ["O to 2 Cu (×2); C to 1 Cu (×3); C to 2 Cu", 0.04], ["O to 2 Cu (×2); C to 1 Cu (×3); C to 2 Cu", 0.05], ["O to 2 Cu (×2); C to 1 Cu; C to 2 Cu", 0.07]], "structure_Å": "O1 0.00 0.00 3.78; C2 0.31 0.08 2.59; C3 -0.52 0.77 1.59; F4 -1.61 1.40 2.24; C5 1.59 -0.56 2.13; H6 1.74 -1.55 2.57; C7 2.78 0.25 2.11; O8 2.79 1.53 2.01; C9 4.12 -0.44 2.09; F10 4.11 -1.67 2.69; F11 5.09 0.29 2.70; Cu(s) -0.93 -0.50 0.10; Cu(s) 0.34 1.75 0.09; Cu(s) 1.66 -0.60 0.06; Cu(s) 2.95 1.83 0.05; Cu(s) 4.29 -0.54 0.07"}, "run_times": ["a search for a fragment's poses with the learned potential PET-MAD (111 atoms): 894 s on 16 vCPUs (AMD EPYC).", "relaxations with a learned potential, and not DFT (111 atoms): 23 s on one shared H100.", "rev-vdW-DF2 relaxation of a slab, 5 runs (100 to 111 atoms): 52 to 1,085 s each on 16 vCPUs (AMD EPYC, Intel Xeon).", "rev-vdW-DF2 single point on a slab, with a search for lower electronic states, 4 runs (100 to 111 atoms): 53 to 936 s each on 16 vCPUs (AMD EPYC, Intel Xeon).", "r²SCAN+rVV10 single point on a slab, with a search for lower electronic states, 2 runs (100 to 111 atoms): 298 to 388 s each on 16 vCPUs (AMD EPYC, Intel Xeon).", "optB88-vdW single point on a slab, with a search for lower electronic states, 2 runs (100 to 111 atoms): 138 to 420 s each on 16 vCPUs (Intel Xeon).", "RPBE single point on a slab, with a search for lower electronic states, 2 runs (100 to 111 atoms): 48 to 95 s each on 16 vCPUs (AMD EPYC).", "rev-vdW-DF2 force constants of an adsorbate by finite differences in the DFT code, 2 runs (111 atoms): 1,037 to 5,539 s each on 16 vCPUs (AMD EPYC, Intel Xeon)."]}